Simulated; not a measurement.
{"formula": "GaAs", "space_group": "F-43m", "property": "quasiparticle band gap", "method": {"name": "G₀W₀ from r²SCAN, without phonons or spin–orbit coupling, but for the values that name the coupling", "program": "dft", "known_error": "In our tests on 44 semiconductors without heavy atoms, none an oxide, G₀W₀ from r²SCAN missed the measured band gap by 0.15 eV on average, and was more often too wide."}, "notes": ["For the gap with spin–orbit coupling, each band edge is moved as the coupling moves it in r²SCAN.", "The DFT code gives the quasiparticle levels, and our own scripts extrapolate them in plane waves and k-points and interpolate them onto a denser mesh of k-points."], "structure": {"cell": {"a": 5.666}, "sites": [["Ga", "4a", 0, 0, 0], ["As", "4c", 0.25, 0.25, 0.25]], "relaxed_in": "r²SCAN", "starting_structure": "a measured one from the Crystallography Open Database"}, "values": {"band_gap_eV": 1.45, "gap_type": "direct", "valence_top_at": "Γ", "conduction_bottom_at": "Γ", "least_direct_gap_eV": 1.45, "numerical_error_eV": 0.06, "quasiparticle_weight_at_valence_top": 0.78, "quasiparticle_weight_at_conduction_bottom": 0.79, "gap_between_the_same_states_in_r²SCAN_eV": 0.96, "gap_between_the_same_states_with_bare_exchange_eV": 5.9, "band_gap_with_spin_orbit_eV": 1.35, "least_direct_gap_with_spin_orbit_eV": 1.35}, "measured": ["The measured band gap is 1.52 eV, extrapolated to 0 K, taken here to be of the form with space group F-43m (quoted by Wei, thesis, 2011).", "A measured gap includes the effects of vibrations and of spin–orbit coupling, which usually narrow it, and an optical one is lower again by the exciton's binding. Where the gap is indirect, a value that isn't said to be direct or indirect may be the lowest direct gap.", "Measured: band gap 1.42 eV (cubic, direct).", "Measured: band gap 1.42 eV (298 K, direct).", "Measured: band gap 1.42 eV (zincblende, 297 K, earlier measurement quoted from literature).", "Measured: band gap 1.43 eV (sphalerite, at Γ).", "Measured: band gap 1.42 eV (zincblende, 300 K, spectroscopic ellipsometry)."], "ground_state": {"method": "r²SCAN", "program": "dft", "energy_above_hull_meV_per_atom": 0, "band_gap_eV": 0.96, "magnetic_order": "none"}, "notes_on_the_results": {"notes": ["On 1000 k-points, with the screening and the empty bands cut off at 100 eV, G₀W₀'s gap is an unconverged 1.56 eV. Extrapolating the mesh, from 512 and 1000 points, changes that by +0.01 eV. Extrapolating the basis, by runs with harder PAW files and cutoffs of up to 600 eV on a coarser mesh, changes it by −0.11 eV. The numerical error is about ±0.06 eV, mostly from the basis."]}, "run_times": {"this_property": ["G₀W₀@r²SCAN quasiparticle energies with their ground state, 6 runs (2 atoms): from 8 s (2×2×2 k-mesh, 117 bands, 100 eV screening cutoff) to 7.4 min (8×8×8 k-mesh, 117 bands, 100 eV screening cutoff) on 4 vCPUs (Intel Xeon), summing to 15 min.", "G₀W₀@r²SCAN quasiparticle energies with their ground state (2 atoms, 10×10×10 k-mesh, 117 bands, 100 eV screening cutoff): 5.0 min on 16 vCPUs (Intel Xeon).", "r²SCAN single point with band energies (2 atoms, 8×8×8 k-mesh, bands at 69 k-points): 8 s on 4 vCPUs (Intel Xeon).", "r²SCAN+SOC single point with band energies (2 atoms, 7×7×7 k-mesh, with a search for the band edges): 8 s on 4 vCPUs (Intel Xeon).", "Together these used 2.4 vCPU-hours."]}}